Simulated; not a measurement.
{"formula": "La3Ni7Rh2", "space_group": "R-3m", "property": "Bader charges", "method": {"name": "r²SCAN, with Bader's analysis of the density", "program": "our DFT code", "known_error": "In our tests on over 100 crystals, our DFT code's and VASP's mean charges of an element differed by 0.01 e in the median, and by about 0.3 e at most, in perchlorates, where our DFT code's match a calculation with all the electrons."}, "notes": ["Sites are numbered by element in the order of the structure's list, and are given only where an element's atoms differ by 0.05 e or more.", "A Bader charge is not an oxidation state: in a salt it's usually smaller, and in an alloy it also counts how the atoms share the space.", "Our own script averages the atoms' charges, and gives any maximum of the density on a bond between two like atoms of a non-metal or metalloid to those atoms.", "Electrons between the atoms, as in an electride, count as an atom's unless the density has a maximum there."], "caution": "The crystal's structure or ground state is in some doubt; see the notes after the results.", "structure": {"cell": {"a": 5.064, "c": 25.5}, "sites": [["La", "3a", 0, 0, 0], ["La", "6c", 0, 0, 0.1382], ["Ni", "3b", 0, 0, 0.5], ["Ni", "18h", 0.1651, 0.8349, 0.4167], ["Rh", "6c", 0, 0, 0.3305]], "relaxed_in": "r²SCAN", "starting_structure": "a calculated one from the Open Quantum Materials Database"}, "values": {"mean_charges_e": {"La": 1.27, "Ni": -0.39, "Rh": -0.53}, "charges_of_unlike_sites_e": {"La1": 1.43, "La2": 1.19, "Ni1": -0.52, "Ni2": -0.37}, "mean_basin_volumes_Å3": {"La": 19.4, "Ni": 13.9, "Rh": 16.7}}, "ground_state": {"method": "r²SCAN", "program": "our DFT code", "energy_above_hull_meV_per_atom": 98, "magnetic_order": "ferromagnetic", "kind_of_order_is_decided_in_this_method": false}, "notes_on_the_results": {"notes": ["The remaining notes are on the crystal's structure and ground state.", "The magnetic order is undecided, since the lowest states are too close to rank with confidence. DFT often gives a metal weak moments that the real one lacks, so this one's may not be real.", "The ground state leaves out spin–orbit coupling, which is strong on Rh, and can change or remove the moments, and with them the order and any gap."]}, "run_times": {"this_property": ["Our DFT code, r²SCAN single point with Bader charges (12 atoms, 512 k-points, spin-polarised): 36 s on 16 vCPUs (Intel Xeon)."]}}